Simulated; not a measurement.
{"formula": "Ag2MgTeS4", "space_group": "Imma", "property": "orbital make-up of the electronic states", "method": {"name": "r²SCAN, with Löwdin's projections of the states", "program": "our DFT code", "known_error": "In our tests on 61 crystals, our DFT code and VASP agreed within 0.05 eV on a centre and 1 point on a share nine times in ten, but another choice of orbitals often changes a share by 10 to 60% of itself, and typically moves a centre by 0.1 eV, or by 0.3 for an early metal's d and 0.7 for a metal's p."}, "notes": ["Our DFT code projects the states on free atoms' orbitals, made orthogonal by Löwdin's method, and our own script averages over energy, so counts and shares are approximate.", "A shell's centre is the mean energy of the middle 80% of its filled states, over all its element's atoms, and its marks are the means around their 10% and 90% points. Its count includes its share of the bonds, so a formally empty shell has one too.", "Energies are from the Fermi level, and states are counted down to −12 eV, or −17 for Te 5s, Te 5p and S 3p. A shell may have gaps between its marks, so its centre is a mean and needn't be a level. Weight in a distant band can pull a mark far out, and the centre too.", "Densities of states are of both spins, and are converged to about 5%, except beside narrow peaks and in dips. Those at the Fermi level are averaged over about 0.1 eV, so beside a steep edge they take in its tail.", "The rest of the states lies in shells that aren't named, such as most elements' outer s, or in no orbital, as between the atoms. Most metals' empty p shells aren't projected on, so their neighbours' counts and shares take in part of that weight.", "These states are calculated without spin–orbit coupling, which would split Te 5p.", "The remaining notes are on the crystal's structure and ground state.", "r²SCAN puts Cu's and Ag's filled d levels too high, so such a compound's gap is typically 0.6 to 1.1 eV too narrow, and can close."], "structure": {"cell": {"a": 7.596, "b": 7.722, "c": 10.786}, "sites": [["Ag", "4a", 0, 0, 0], ["Ag", "4c", 0.25, 0.25, 0.25], ["Mg", "4d", 0.25, 0.25, 0.75], ["Te", "4b", 0, 0, 0.5], ["S", "8h", 0, 0.0152, 0.7476], ["S", "8i", 0.2498, 0.25, 0.5068]], "relaxed_in": "r²SCAN", "starting_structure": "a calculated one from the Alexandria database"}, "values": {"filled_shells": {"Ag 4d": {"electrons_per_atom": 9.8, "centre_eV": -3.51, "lower_mark_eV": -4.9, "upper_mark_eV": -1.8}, "Te 5s": {"electrons_per_atom": 2.0, "centre_eV": -11.94, "lower_mark_eV": -15.5, "upper_mark_eV": -3.4}, "Te 5p": {"electrons_per_atom": 3.1, "centre_eV": null, "lower_mark_eV": null, "upper_mark_eV": -2.2}, "S 3p": {"electrons_per_atom": 4.9, "centre_eV": -3.29, "lower_mark_eV": -5.9, "upper_mark_eV": -0.9}}, "states_at_the_fermi_level_per_eV_per_atom": 0.057, "mean_states_per_eV_per_atom_in_ranges_from_the_fermi_level": {"−1.5 to 0 eV": 0.49, "−0.3 to 0 eV": 0.13, "0 to 0.3 eV": 0.059, "0 to 1.5 eV": 0.2}, "shares_at_the_fermi_level_percent": {"S 3p": 47, "Te 5p": 23, "Ag 4d": 9, "Te 5s": 5, "the rest": 15}, "states_at_the_fermi_level_per_eV_per_atom_of_its_element": {"Ag 4d": 0.021, "Te 5s": 0.023, "Te 5p": 0.1, "S 3p": 0.053}}, "ground_state": {"method": "r²SCAN", "program": "our DFT code", "energy_above_hull_meV_per_atom": 76, "magnetic_order": "none"}, "notes_on_the_results": {"notes": ["Part of Te 5p lies far down, among the s bands, which pull its lower mark down to −12.1 eV, and can pull its centre too, which comes out at −5.71 eV, so neither is given as a value.", "Within 1.5 eV of the Fermi level the density of states, per eV and atom and averaged over about 0.1 eV, is highest (0.73) at −0.65 eV. Within 1.5 eV of the Fermi level it is lowest (0.047) at +0.05 eV."]}, "run_times": {"this_property": ["Our DFT code, r²SCAN single point with density of states (16 atoms, 6×6×6 k-mesh, 11×11×11 k-mesh for the density of states): 46 s on 16 vCPUs (AMD EPYC)."]}}